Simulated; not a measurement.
{"formula": "Sc2Hf", "space_group": "Cm", "property": "magnetic ground state among collinear orders", "method": {"name": "r²SCAN", "program": "dft", "known_error": "On metals with no moment on V to Ni or in an f shell in our tests, it told rightly whether a magnet has a net moment or is an antiferromagnet in 4 of 7, gave moments to 7 of 18 that have no magnetic order, and made weak magnets' moments several times too large. Its competing phases and elements may have used any of our builds. Put on one zero, their energies agreed within 0.13 meV per atom in nine of ten, but about one magnetic run in fifty ended in another state."}, "notes": ["The moments are spins alone, and a site's is that within a sphere whose radius is about 0.4 of its atom's shortest bond.", "A label such as Sc1 counts that element's sites, in the structure's order.", "The values with spin–orbit coupling rest on a further run, with no atom moved and the spins started along c. All the others leave it out."], "caution": "Some of these results are doubtful; see the notes after them.", "structure": {"cell": {"a": 11.744, "b": 3.19, "c": 8.808, "beta": 120.4}, "sites": [["Sc", "2a", 0, 0, 0], ["Sc", "2a", 0.0154, 0, 0.3699], ["Sc", "2a", 0.2583, 0, 0.99], ["Sc", "2a", 0.7416, 0, 0.3287], ["Hf", "2a", 0.4843, 0, 0.6733], ["Hf", "2a", 0.7527, 0, 0.6735]], "relaxed_in": "r²SCAN", "starting_structure": "a calculated one from the Alexandria database"}, "values": {"magnetic_order": "antiferromagnetic", "kind_of_order_is_decided_in_this_method": false, "net_moment_μB_per_formula_unit": 0.0, "site_moments_μB": {"Sc1": [0.15, -0.15], "Sc2": [0.05, -0.05], "Sc3": [0.05, -0.05], "Sc4": [0.22, -0.22], "Hf2": [0.05, -0.05]}, "with_spin_orbit": {"sizes_of_spin_moments_μB": {"Sc": {"from": 0.04, "to": 0.22}}}, "without_it_on_the_same_k_points": {"sizes_of_spin_moments_μB": {"Sc": {"from": 0.04, "to": 0.22}}}, "list_of_orders": [{"order": "the ground state's order (spins opposed in none of the Sc1–Sc1 pairs at 3.19 Å, all of the Sc1–Sc4 pairs at 5.10 Å, none at 5.15 Å, none at 5.57 Å and none of the Sc4–Sc4 pairs at 6.08 Å)", "energy_meV_per_magnetic_atom": -1.5}, {"order": "spins opposed in all of the Sc4–Sc4 pairs at 6.08 Å (0.2 μB on only half of the Sc)", "energy_meV_per_magnetic_atom": -0.1}, {"order": "parallel spins (0.2 μB on only half of the Sc)", "energy_meV_per_magnetic_atom": 0}, {"order": "spins opposed in all of the Sc1–Sc1 pairs at 3.19 Å (0.2 μB on only half of the Sc)", "energy_meV_per_magnetic_atom": 8.5}]}, "ground_state": {"method": "r²SCAN", "program": "dft", "energy_above_hull_meV_per_atom": 43}, "notes_on_the_results": {"notes": ["By their coarse meshes of k-points, the list's energies can be several meV off.", "Another structure of this formula, one built by analogy with a form of Sc₂Zr, in space group C2/m, lies 22 meV per atom below the crystal.", "The magnetic order is undecided, since the lowest states are too close to rank with confidence. One of them has a net moment of 0.4 μB per formula unit, and the values are for another. Spins are parallel out to 3.27 Å, and opposed in all of the Sc1–Sc4 pairs at 5.10 Å and in none at 5.15 Å. The spins form (001) layers 2.5 to 5.1 Å apart, two up and two down. DFT often gives a metal weak moments that the real one lacks, so this one's may not be real.", "This is the lowest state found from seven collinear starts. The list's distances and energies, per magnetic atom, are from rougher runs with fewer k-points, on the structure relaxed from parallel spins. With the full k-points, and relaxed only where that promised a gain, this state lies 1.8 meV per magnetic atom below parallel spins. Relaxing this order promised next to no gain, so its structure is the one to which the parallel start relaxed. The list leaves out further states, from +2.5 up. The atoms that count as magnetic here are half of the Sc."]}}